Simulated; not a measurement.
{"material": "I4/mmm TiAl₃(001) on Fm-3m LaSe(100)", "family": "joints between two conductors", "design": {"substrate": "LaSe", "film": "TiAl3", "fit": 1}, "method": "One abrupt interface between two stoichiometric slabs in vacuum, at 0 K, with the film strained to the substrate. Indices are on the axes of each space group's standard setting. Each crystal was relaxed beforehand in r²SCAN+rVV10 in VASP. The learned potential PET-MAD ranked its faces and endings, and with D3 chose the arrangement, and but for magnetic metals and some other magnets set the film's thinning and inner displacements and each slab's far face, which DFT holds as they are. r²SCAN+rVV10 in our DFT code (PAW, 480 eV, dipole correction) relaxed up to 6 Å on each side of the interface, and the same atoms of each slab alone, for up to three pairs of endings. The values are those of the pair with the highest work of separation less the cost of its two cuts, which is the potential's less what the bare slabs gain in DFT.", "check_against_measurements": {"summary": "The works were compared with published values for 30 pairs. The 6 pairs of solid elements, whose values rest on estimated surface energies, were 0.27 J/m² off (root mean square), but the 24 of a metal on a carbide, nitride or boride, mostly measured as liquid drops and then raised by 28% (the median by which the solid metals' calculated surface energies exceed their liquids' measured surface tensions), were 1.3 J/m² too high on average, and their differences hardly beat predicting none (1.15 against 1.26 J/m²). The work functions of 41 faces, nearly all of elements, were 0.31 eV off, and 0.11 eV too low on average. Works between other compounds, and the distance, are unchecked. About a fifth of the library was added after this comparison: most of its magnets, ordered alloys and semimetals, every crystal of over 24 atoms, and those with Pr, Nd or a noble gas.", "properties": {"work of separation": {"bar": "missed, with an error in a change of 1.18 J/m², against a bar of 0.45 and 1.44 for predicting no change", "least_change_taken_as_resolved": "1.45 J/m²"}, "contact potential": {"bar": "missed, with an error in a change of 0.41 eV, against a bar of 0.30 and 0.82 for predicting no change", "least_change_taken_as_resolved": "0.45 eV"}}}, "warnings": ["Nothing tests how far the two crystals would react in time, or whether this interface could be grown. Other faces, endings or oxygen contents can give very different values."], "substrate": {"formula": "LaSe", "space_group": "Fm-3m", "lattice_lengths_A": [6.083, 6.083, 6.083], "face": "(100)", "cells_in_the_ending": 1, "outer_planes_before_relaxing": "LaSe, LaSe at 3.0 Å", "on_the_relaxed_bare_face": "each element's outermost atom lies at a depth of 0.0 Å for Se and 0.3 Å for La", "bare_work_function_eV": 2.35}, "film": {"formula": "TiAl3", "space_group": "I4/mmm", "lattice_lengths_A": [3.816, 3.816, 8.548], "face": "(001)", "cells_in_the_ending": 1, "outer_planes_before_relaxing": "TiAl, Al₂ at 2.1 Å", "on_the_relaxed_bare_face": "each element's outermost atom lies at a depth of 0.0 Å for Al and 0.1 Å for Ti", "note": "The lattice lengths are the unstrained crystal's, and the bare levels the strained film's.", "bare_work_function_eV": 4.33}, "fit": "5 cells of TiAl₃(001) on 4 of LaSe(100), with [2-10] along [011], in 74.0 Å² and 92 atoms; the film is strained by +0.8% and +0.8% in the plane and −0.3% along its normal", "values": {"work_of_separation_J_per_m2": 1.61, "shortest_distance_across_A": 2.52, "contact_potential_eV": 1.98}, "standard_errors": {"work_of_separation_J_per_m2": 0.14, "contact_potential_eV": 0.03, "shortest_distance_across_A": 0.3}, "definitions": {"work_of_separation_J_per_m2": "The energy to part the interface into two relaxed slabs, with the film still strained.", "shortest_distance_across_A": "The shortest distance between an atom of the substrate and one of the film.", "contact_potential_eV": "The film's work function less the substrate's, on the bare faces that join.", "standard_errors": "Rough allowances for tied endings, a field in a slab, charge in r²SCAN's bands or a semimetal's gap on the k-mesh. They aren't statistical, and leave out the method's own error."}, "search": ["the learned potential PET-MAD, with D3's dispersion, relaxed 32 placings of 2 pairs of endings, and has a work of separation of 1.52 J/m² for this one", "LaSe ends, before relaxing and in one cell of its face, in LaSe, LaSe at 3.0 Å", "TiAl₃ ends, before relaxing and in one cell of its face, in TiAl, Al₂ at 2.1 Å"], "other_endings": ["in the same DFT with TiAl₃ ending in Al₂, TiAl at 2.1 Å, which ranks 0.30 J/m² behind: contact potential +1.91 eV and work of separation 1.33 J/m², with a bare work function of 4.26 eV for TiAl₃ and Al–La nearest across (its joined cell's furthest atom, of La, moved 0.57 Å)", "another pair of endings ties with the first, in this ranking or in the potential's alone, so its values could have come first"], "bonding": "shortest distance across 2.52 Å (Ti–La, the film's atom first); contacts within 1.17 times their covalent radii and 0.7 Å of both atoms' shortest: Ti–La 6.8 per nm² at 2.52–3.41 Å, Ti–Se 5.4 per nm² at 2.92–2.93 Å, Al–La 6.8 per nm² at 2.98–3.40 Å", "structure": {"cell_A": [[8.603, 0.0, 0.0], [0.0, 8.603, 0.0], [0.0, 0.0, 35.84]], "symbols": "La Se La Se La Se La Se La Se La Se La Se La Se La Se La Se La Se La Se La Se La Se La Se La Se Al Al Ti Al Al Al Ti Al Al Al Ti Al Al Al Ti Al Al Al Ti Al Al Al Ti Al Al Al Ti Al Al Al Ti Al Al Al Ti Al Al Al Ti Al Al Al Ti Al Al Al Ti Al Al Al Ti Al Al Al Ti Al Al Al Ti Al", "substrate_atoms": 32, "positions_from_the_learned_potential_A": [[2.15, 2.16, 6.97], [8.6, 0.01, 6.68], [8.6, 0.0, 9.83], [2.15, 2.15, 9.88], [2.15, 2.14, 12.88], [0.0, 8.6, 12.86], [0.01, 8.6, 15.89], [2.13, 2.05, 15.94], [2.15, 6.46, 6.97], [8.6, 4.31, 6.68], [8.6, 4.3, 9.83], [2.15, 6.46, 9.88], [2.16, 6.45, 12.88], [0.0, 4.3, 13.03], [0.01, 4.3, 16.33], [2.25, 6.41, 15.94], [6.45, 2.16, 6.97], [4.3, 0.01, 6.68], [4.3, 0.0, 9.83], [6.45, 2.15, 9.88], [6.45, 2.15, 12.88], [4.3, 8.6, 12.86], [4.31, 8.6, 15.89], [6.38, 2.18, 15.93], [6.45, 6.46, 6.97], [4.3, 4.31, 6.68], [4.3, 4.3, 9.83], [6.45, 6.46, 9.88], [6.46, 6.46, 12.88], [4.31, 4.3, 12.86], [4.31, 4.29, 15.89], [6.5, 6.53, 15.94], [1.74, 5.15, 29.16], [7.77, 6.01, 29.16], [0.02, 4.28, 27.13], [0.88, 6.87, 27.07], [7.77, 6.0, 24.99], [1.74, 5.15, 24.99], [0.89, 6.88, 22.88], [0.02, 4.29, 22.87], [1.76, 5.17, 20.77], [7.75, 6.02, 20.77], [1.81, 0.94, 18.56], [0.82, 6.92, 18.69], [3.46, 1.71, 29.16], [0.88, 2.57, 29.16], [1.75, 0.84, 27.13], [2.6, 3.42, 27.07], [0.88, 2.56, 24.99], [3.46, 1.7, 24.99], [2.61, 3.42, 22.88], [1.75, 0.85, 22.88], [3.47, 1.73, 20.75], [0.9, 2.55, 20.77], [3.37, 6.07, 18.56], [2.66, 3.49, 18.7], [6.9, 3.43, 29.16], [4.32, 4.29, 29.16], [5.19, 2.56, 27.13], [6.04, 5.15, 27.07], [4.33, 4.28, 24.99], [6.9, 3.42, 24.99], [6.04, 5.15, 22.88], [5.19, 2.56, 22.88], [6.89, 3.41, 20.77], [4.32, 4.29, 20.78], [6.85, 7.63, 18.56], [5.99, 5.09, 18.69], [0.02, 8.59, 29.16], [6.04, 0.85, 29.16], [6.91, 7.73, 27.13], [7.77, 1.7, 27.07], [6.05, 0.84, 24.99], [0.02, 8.59, 24.99], [7.77, 1.7, 22.88], [6.9, 7.73, 22.88], [0.02, 8.59, 20.78], [6.07, 0.85, 20.75], [0.02, 4.29, 18.84], [7.83, 1.65, 18.7], [5.18, 6.87, 29.16], [2.6, 7.73, 29.16], [3.47, 6.01, 27.13], [4.32, 8.59, 27.07], [2.61, 7.73, 24.99], [5.18, 6.87, 24.99], [4.33, 8.59, 22.87], [3.46, 6.01, 22.88], [5.18, 6.84, 20.75], [2.57, 7.73, 20.75], [5.29, 2.51, 18.56], [4.33, 8.59, 18.89]], "relaxed_positions_A": [[2.15, 2.16, 6.97], [8.6, 0.01, 6.68], [8.6, 0.0, 9.83], [2.15, 2.15, 9.88], [2.15, 2.14, 12.86], [0.0, 8.6, 12.85], [0.01, 8.6, 15.87], [2.12, 2.06, 15.89], [2.15, 6.46, 6.97], [8.6, 4.31, 6.68], [8.6, 4.3, 9.83], [2.15, 6.46, 9.88], [2.16, 6.44, 12.86], [0.0, 4.3, 13.08], [0.01, 4.29, 16.35], [2.24, 6.41, 15.89], [6.45, 2.16, 6.97], [4.3, 0.01, 6.68], [4.3, 0.0, 9.83], [6.45, 2.15, 9.88], [6.45, 2.16, 12.86], [4.31, 8.6, 12.89], [4.31, 8.6, 15.97], [6.38, 2.19, 15.89], [6.45, 6.46, 6.97], [4.3, 4.31, 6.68], [4.3, 4.3, 9.83], [6.45, 6.46, 9.88], [6.47, 6.46, 12.86], [4.31, 4.3, 12.85], [4.31, 4.29, 15.87], [6.5, 6.53, 15.89], [1.74, 5.15, 29.2], [7.76, 6.01, 29.2], [0.02, 4.29, 27.18], [0.88, 6.87, 27.12], [7.76, 6.01, 25.04], [1.74, 5.15, 25.04], [0.89, 6.88, 22.93], [0.02, 4.29, 22.91], [1.75, 5.16, 20.81], [7.75, 6.01, 20.81], [1.82, 0.96, 18.58], [0.8, 6.95, 18.73], [3.46, 1.71, 29.2], [0.88, 2.57, 29.2], [1.74, 0.85, 27.18], [2.6, 3.43, 27.12], [0.88, 2.57, 25.04], [3.46, 1.71, 25.04], [2.61, 3.42, 22.93], [1.74, 0.85, 22.92], [3.46, 1.74, 20.81], [0.9, 2.56, 20.81], [3.35, 6.09, 18.59], [2.68, 3.51, 18.73], [6.9, 3.43, 29.2], [4.32, 4.29, 29.2], [5.18, 2.57, 27.18], [6.04, 5.15, 27.12], [4.32, 4.29, 25.04], [6.9, 3.43, 25.04], [6.04, 5.15, 22.93], [5.19, 2.57, 22.92], [6.9, 3.41, 20.81], [4.32, 4.29, 20.81], [6.82, 7.62, 18.58], [5.96, 5.07, 18.73], [0.02, 8.59, 29.2], [6.04, 0.85, 29.2], [6.9, 7.73, 27.18], [7.76, 1.71, 27.12], [6.04, 0.85, 25.04], [0.02, 8.59, 25.04], [7.76, 1.7, 22.93], [6.9, 7.72, 22.92], [0.02, 8.59, 20.82], [6.07, 0.84, 20.81], [0.02, 4.29, 18.87], [7.84, 1.63, 18.74], [5.18, 6.87, 29.2], [2.6, 7.73, 29.2], [3.46, 6.01, 27.18], [4.32, 8.59, 27.12], [2.6, 7.73, 25.04], [5.18, 6.87, 25.04], [4.32, 8.59, 22.93], [3.46, 6.01, 22.92], [5.18, 6.84, 20.81], [2.57, 7.73, 20.81], [5.29, 2.49, 18.58], [4.32, 8.59, 18.95]], "largest_force_eV_per_A": 0.02}, "run_times": ["structure search with the learned potential PET-MAD and D3 (92 atoms): 133 s on 16 vCPUs (AMD EPYC).", "r²SCAN+rVV10 relaxation of a slab in our DFT code, 5 runs (32 to 92 atoms): 31 to 161 s each on 16 vCPUs (AMD EPYC, Intel Xeon).", "r²SCAN+rVV10 single point of a slab in our DFT code, 5 runs (32 to 92 atoms): 17 to 141 s each on 16 vCPUs (AMD EPYC)."]}